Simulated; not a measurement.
{"formula": "Y8RhAu2", "space_group": "C2/m", "property": "magnetic ground state among collinear orders", "method": {"name": "r²SCAN", "program": "dft", "known_error": "On metals with no moment on V to Ni or in an f shell in our tests, it told rightly whether a magnet has a net moment or is an antiferromagnet in 4 of 7, gave moments to 7 of 18 that have no magnetic order, and made weak magnets' moments several times too large. Its competing phases and elements may have used any of our builds. Put on one zero, their energies agreed within 0.13 meV per atom in nine of ten, but about one magnetic run in fifty ended in another state."}, "notes": ["The moments are spins alone, and a site's is that within a sphere whose radius is about 0.4 of its atom's shortest bond.", "A label such as Y1 counts that element's sites, in the structure's order.", "The values with spin–orbit coupling rest on a further run, with no atom moved and the spins started along c. All the others leave it out.", "The polarisation is averaged over about 0.1 eV."], "caution": "Some of these results are doubtful; see the notes after them.", "values": {"magnetic_order": "ferromagnetic", "kind_of_order_is_decided_in_this_method": false, "net_moment_μB_per_formula_unit": 1.07, "magnetisation_T": 0.042, "site_moments_μB": {"Y1": 0.13, "Y3": 0.04, "Y4": 0.05, "Rh": 0.06}, "spin_polarisation_at_fermi_level_percent": 13, "with_spin_orbit": {"net_spin_moment_μB_per_formula_unit": 1.13}, "without_it_on_the_same_k_points": {"net_spin_moment_μB_per_formula_unit": 1.14}, "list_of_orders": [{"order": "parallel spins", "energy_meV_per_magnetic_atom": 0}, {"order": "spins opposed in all of the Y1–Y1 pairs at 5.14 Å", "energy_meV_per_magnetic_atom": 0.5}, {"order": "parallel spins with another filling of the orbitals", "energy_meV_per_magnetic_atom": 8.1}, {"order": "no moments", "energy_meV_per_magnetic_atom": 14.6}]}, "structure": {"cell": {"a": 17.551, "b": 5.142, "c": 6.808, "beta": 106.41}, "sites": [["Y", "4i", 0.0894, 0, 0.435], ["Y", "4i", 0.1621, 0, 0.9672], ["Y", "4i", 0.2984, 0, 0.6841], ["Y", "4i", 0.469, 0, 0.2091], ["Rh", "2a", 0, 0, 0], ["Au", "4i", 0.3131, 0, 0.2772]], "relaxed_in": "r²SCAN", "starting_structure": "a calculated one from the Alexandria database"}, "ground_state": {"method": "r²SCAN", "program": "dft", "energy_above_hull_meV_per_atom": 55}, "notes_on_the_results": {"notes": ["By their coarse meshes of k-points, the list's energies can be several meV off.", "The magnetic order is undecided, since the lowest states are too close to rank with confidence. One of them has opposed spins and no net moment, and the values are for another. DFT often gives a metal weak moments that the real one lacks, so this one's may not be real.", "No state is clearly lower than this one, of those found from 13 collinear starts. The list's distances and energies, per magnetic atom, are from rougher runs with fewer k-points, on the structure relaxed from parallel spins. With the full k-points, and relaxed only where that promised a gain, the best other state lies 2.3 meV per magnetic atom higher. Most of the moment lies outside the spheres of the atoms that count as magnetic, so these energies aren't couplings between those atoms' spins. One rougher run, whose opposed spins are slight within the atomic spheres, ended 0.6 meV per magnetic atom above parallel spins, and isn't counted among the other states. The atoms that count as magnetic here are 1/4 of the Y."]}}